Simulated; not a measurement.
{"material": "amorphous SiO₂/largely crystalline HfO₂ with an oxide layer of 75% Al and 25% Ge", "family": "dipole layers between amorphous silica and largely crystalline hafnia", "design": {"dopant": "Ge", "codopant": "Al", "share": 75}, "added_cations_1e14_per_cm2": {"Al": 5.44, "Ge": 1.81}, "method": "Learned potentials made this structure. NEP89 quenched the two films, and PET-MAD relaxed them, and then, with every mass set to 25 u, melted the middle of the stack at 5000 K, held it at 3200 K for 4.5 ps, cooled it to 1400 K in 9 ps and then to 100 K, and relaxed it. r²SCAN at 500 eV (PAW, Γ point, dipole correction) then relaxed it for up to 12 steps, towards 0.12 eV/Å. Atoms tagged 0 stayed where the potentials put them, and those tagged 2 moved as one body. The undoped stacks' and crystalline oxides' values were calculated beforehand in the DFT code, with the same PAW files. A threshold shift is the vacuum step of a blank, which is the same stack with a layer of HfO₂, less this stack's.", "check_against_measurements": "This method missed its check: for six elements, differences between mean shifts were 0.32 V off, where 0.25 was allowed and predicting no change gives 0.44. That supports a large change's direction, and not its size. The other quantities are unchecked. Measured with Al alone, in other stacks: +40 mV for each 10¹⁴/cm² (Suarez-Segovia et al., IEEE Electron Device Letters), and +0.12 V for 0.56 nm of its oxide (Zheng et al., IEEE Transactions on Electron Devices, 2022). No measured shift was compared for Ge.", "limits": "There is no silicon channel, gate metal or fixed charge, and the layer was put at the interface by hand. The potentials have no explicit long-range electrostatics. PET-MAD's energies favour large dipoles more than r²SCAN's do, so it probably exaggerates differences between layers. The slab's free faces can set its gap. The melt's height is fixed by an assumed volume for each oxide, which the added thickness mostly repeats.", "note": "This is one small glass. Its step scatters from glass to glass by 0.6 to 1.2 V, depending on the layer, so only the mean of many is a prediction. A state's shares are as the DFT code divides it among the atoms, and another division would give other shares.", "zero_of_the_shifts": "The blank only adds HfO₂ to HfO₂, which should shift nothing, yet its vacuum step lies 0.26 ± 0.05 V from that of the stack with no layer, for an unknown cause. So the zero of these shifts is unsure by about that much, and those from the blank were mostly more negative than the measured ones.", "threshold_shift_of_all_cells_V": {"mean": 0.224, "standard_error": 0.083, "cells": 125, "mean_from_the_stack_with_no_layer": 0.476}, "r2SCAN": {"vacuum_step_hafnia_less_silica_eV": -1.652, "slab_gap_eV": 4.324, "highest_filled_state_shares": {"O": 0.96, "Si": 0.01, "Hf": 0.01, "Al": 0.0, "Ge": 0.01}, "lowest_empty_state_shares": {"O": 0.5, "Si": 0.01, "Hf": 0.3, "Al": 0.04, "Ge": 0.16}, "threshold_shift_V": 0.269, "largest_force_left_eV_per_angstrom": 0.06, "dopants": {"Al": {"effective_coordination_number": 4.33, "oxygen_bond_angstrom": 1.826, "share_of_its_oxygens_on_Si": 0.18, "share_of_its_oxygens_on_Hf": 0.73}, "Ge": {"effective_coordination_number": 4.67, "oxygen_bond_angstrom": 1.834, "share_of_its_oxygens_on_Si": 0.2, "share_of_its_oxygens_on_Hf": 0.7}}, "Si_O_Si_bridges": 43, "oxygens_on_one_Si": 10, "O_O_bonds": 0}, "structure_from_the_learned_potentials": {"cell_angstrom": [10.5, 10.5, 29.0], "elements": "O O O O O O O O Si O Si O O O Si O Si O O Si O Si O O Si Si Si O O O Si O O O Si O Si O O O Si O O O O O O O O Si Si Si Si O Si O O O O Si O O Si O Si O Si O O O Si Si Hf O O Hf Hf O O O O Hf O O O O O Hf O Hf O O O O Hf O O Hf O Hf O Hf O O O O O O Hf O O O O Hf Hf Hf O Hf O O Hf O O O Hf O Hf O O O Hf Hf O O Hf O Hf O O O Hf O Hf O O O Al Al O Ge Al Al O O Ge O O O O Al O O O O Al", "tags": "001010101101101100101000000111100101010101101000101000101111001110101011212122221212212111121121211212122211222212112122112122122122112111121211111111111111111111111", "positions_angstrom": [[5.346, 7.885, 5.705], [6.791, 5.822, 6.106], [8.594, 10.082, 10.377], [0.037, 2.566, 6.921], [6.263, 6.74, 12.202], [3.437, 4.273, 8.34], [8.722, 0.454, 12.812], [1.665, 0.792, 5.953], [1.66, 9.171, 12.732], [6.807, 1.638, 10.436], [1.586, 2.216, 6.715], [7.751, 5.726, 10.308], [0.113, 9.339, 12.251], [2.336, 8.826, 7.451], [8.102, 0.958, 9.646], [3.701, 5.913, 11.158], [7.77, 0.373, 6.554], [4.191, 5.452, 6.081], [5.745, 3.88, 11.378], [1.474, 7.513, 7.928], [2.704, 1.746, 14.248], [8.383, 5.905, 6.375], [7.542, 0.557, 8.149], [5.347, 9.317, 7.901], [9.937, 8.491, 6.165], [5.214, 8.133, 9.016], [2.143, 9.734, 6.09], [10.471, 1.784, 14.33], [4.666, 1.619, 12.237], [3.993, 8.29, 10.027], [10.463, 2.952, 10.405], [5.153, 6.782, 8.101], [8.458, 3.424, 8.24], [1.337, 3.504, 15.847], [2.932, 2.97, 9.155], [2.503, 0.014, 12.316], [5.375, 6.476, 6.504], [8.285, 8.153, 11.944], [8.534, 5.994, 8.0], [2.226, 7.892, 11.945], [9.028, 3.075, 6.742], [1.977, 8.924, 14.321], [9.854, 4.405, 9.968], [8.937, 9.77, 6.255], [5.853, 1.925, 14.845], [9.098, 7.178, 5.628], [3.725, 9.862, 5.649], [1.899, 6.135, 7.148], [9.546, 1.775, 9.694], [8.52, 4.809, 9.111], [7.321, 7.154, 10.995], [2.922, 4.879, 6.909], [5.168, 9.394, 6.273], [10.449, 7.977, 7.62], [9.07, 9.648, 11.862], [0.84, 8.941, 5.386], [6.582, 8.07, 9.893], [1.584, 3.096, 10.126], [10.222, 2.638, 11.969], [1.326, 5.157, 15.795], [6.382, 10.398, 5.84], [2.355, 1.893, 8.101], [2.918, 7.228, 10.66], [4.244, 2.346, 9.838], [5.411, 2.371, 10.975], [8.192, 1.866, 6.046], [3.596, 0.861, 13.18], [2.261, 3.598, 6.117], [1.77, 7.136, 9.484], [8.988, 4.465, 5.891], [9.345, 1.974, 13.175], [1.342, 1.971, 15.174], [3.895, 2.326, 23.189], [9.285, 0.596, 19.726], [2.606, 4.08, 23.559], [6.667, 3.736, 14.716], [1.23, 4.078, 22.089], [0.108, 9.329, 21.792], [7.887, 5.822, 21.598], [7.882, 9.323, 21.598], [4.777, 10.205, 16.369], [3.892, 9.326, 23.189], [2.615, 5.753, 15.083], [5.361, 5.827, 21.791], [5.046, 7.576, 23.61], [6.716, 4.081, 19.946], [2.634, 9.327, 21.606], [3.67, 8.738, 15.347], [4.267, 7.298, 16.711], [0.207, 4.006, 18.402], [1.264, 0.901, 16.371], [7.852, 7.575, 23.55], [4.444, 9.568, 18.869], [7.98, 4.256, 16.135], [1.229, 7.579, 22.091], [1.29, 5.632, 17.412], [2.601, 0.577, 23.56], [2.612, 9.007, 19.456], [1.371, 7.311, 19.84], [3.898, 5.826, 23.187], [6.727, 0.501, 19.851], [6.481, 4.078, 22.084], [4.32, 2.041, 18.725], [10.292, 7.579, 23.614], [5.048, 4.077, 23.611], [2.604, 7.58, 23.562], [1.546, 2.431, 18.584], [1.453, 4.411, 19.99], [9.14, 9.326, 23.182], [2.638, 5.83, 21.605], [0.11, 2.329, 21.793], [5.356, 9.329, 21.794], [9.331, 5.678, 17.826], [9.142, 2.328, 23.182], [5.622, 0.601, 18.099], [0.402, 0.706, 18.178], [5.044, 0.578, 23.613], [5.459, 3.972, 18.211], [7.85, 0.579, 23.547], [10.291, 0.578, 23.61], [10.486, 7.585, 17.93], [6.908, 8.988, 17.909], [7.853, 4.08, 23.559], [6.743, 7.598, 20.026], [6.474, 0.578, 22.081], [7.884, 2.336, 21.598], [8.188, 9.386, 19.529], [0.113, 5.83, 21.798], [10.295, 4.076, 23.613], [1.506, 0.188, 19.842], [1.227, 0.578, 22.089], [9.142, 5.826, 23.184], [1.561, 8.901, 17.737], [9.618, 2.341, 17.936], [6.476, 7.578, 22.081], [3.813, 7.182, 19.543], [5.36, 7.643, 18.396], [4.786, 7.402, 14.338], [5.101, 4.47, 16.294], [2.636, 2.324, 21.607], [7.986, 5.819, 19.486], [5.358, 2.329, 21.793], [8.168, 2.325, 19.453], [9.233, 4.093, 19.782], [9.234, 7.614, 19.496], [7.48, 6.176, 14.615], [4.36, 5.767, 15.257], [2.655, 5.836, 19.801], [4.543, 10.203, 13.954], [8.739, 5.84, 15.884], [6.53, 7.466, 13.911], [8.038, 9.209, 16.473], [9.472, 9.556, 17.707], [6.735, 2.39, 17.998], [6.045, 0.205, 15.103], [8.126, 2.944, 13.579], [5.12, 4.874, 13.814], [6.973, 9.04, 14.77], [7.321, 0.373, 16.385], [5.055, 5.307, 12.09], [8.974, 7.626, 16.342], [6.411, 5.879, 18.171], [3.775, 4.45, 19.28], [10.387, 5.637, 15.193], [2.926, 2.845, 19.584]]}, "structure_after_r2SCAN": {"cell_angstrom": [10.5, 10.5, 29.0], "elements": "O O O O O O O O Si O Si O O O Si O Si O O Si O Si O O Si Si Si O O O Si O O O Si O Si O O O Si O O O O O O O O Si Si Si Si O Si O O O O Si O O Si O Si O Si O O O Si Si Hf O O Hf Hf O O O O Hf O O O O O Hf O Hf O O O O Hf O O Hf O Hf O Hf O O O O O O Hf O O O O Hf Hf Hf O Hf O O Hf O O O Hf O Hf O O O Hf Hf O O Hf O Hf O O O Hf O Hf O O O Al Al O Ge Al Al O O Ge O O O O Al O O O O Al", "tags": "001010101101101100101000000111100101010101101000101000101111001110101011212122221212212111121121211212122211222212112122112122122122112111121211111111111111111111111", "positions_angstrom": [[5.346, 7.885, 5.705], [6.791, 5.822, 6.106], [8.65, 9.984, 10.269], [0.037, 2.566, 6.921], [6.205, 6.609, 12.091], [3.437, 4.273, 8.34], [8.718, 0.288, 12.706], [1.665, 0.792, 5.953], [1.64, 9.011, 12.619], [6.806, 1.491, 10.437], [1.586, 2.216, 6.715], [7.687, 5.649, 10.268], [0.118, 9.169, 12.099], [2.336, 8.826, 7.451], [8.123, 0.892, 9.633], [3.707, 5.774, 11.007], [7.77, 0.373, 6.554], [4.191, 5.452, 6.081], [5.786, 3.729, 11.342], [1.474, 7.513, 7.928], [2.685, 1.51, 14.152], [8.383, 5.905, 6.375], [7.542, 0.557, 8.149], [5.347, 9.317, 7.901], [9.937, 8.491, 6.165], [5.214, 8.133, 9.016], [2.143, 9.734, 6.09], [10.431, 1.544, 14.238], [4.644, 1.454, 12.157], [3.995, 8.24, 10.036], [10.458, 2.925, 10.395], [5.153, 6.782, 8.101], [8.458, 3.424, 8.24], [1.272, 3.157, 15.814], [2.932, 2.97, 9.155], [2.482, -0.159, 12.176], [5.375, 6.476, 6.504], [8.294, 8.028, 11.847], [8.534, 5.994, 8.0], [2.256, 7.7, 11.936], [9.028, 3.075, 6.742], [1.896, 8.782, 14.215], [9.84, 4.386, 9.989], [8.937, 9.77, 6.255], [5.808, 1.603, 14.7], [9.098, 7.178, 5.628], [3.725, 9.862, 5.649], [1.899, 6.135, 7.148], [9.534, 1.75, 9.68], [8.52, 4.809, 9.111], [7.287, 7.081, 10.938], [2.922, 4.879, 6.909], [5.168, 9.394, 6.273], [10.449, 7.977, 7.62], [9.079, 9.503, 11.748], [0.84, 8.941, 5.386], [6.586, 8.057, 9.87], [1.58, 3.091, 10.121], [10.23, 2.547, 11.947], [1.23, 4.807, 15.625], [6.382, 10.398, 5.84], [2.355, 1.893, 8.101], [2.934, 7.126, 10.605], [4.241, 2.303, 9.804], [5.413, 2.234, 10.928], [8.192, 1.866, 6.046], [3.582, 0.647, 13.066], [2.261, 3.598, 6.117], [1.754, 7.12, 9.472], [8.988, 4.465, 5.891], [9.326, 1.802, 13.082], [1.311, 1.649, 15.068], [3.813, 1.862, 22.96], [9.198, 0.157, 19.518], [2.524, 3.615, 23.33], [6.543, 3.452, 14.523], [1.147, 3.614, 21.861], [0.025, 8.864, 21.564], [7.805, 5.357, 21.37], [7.8, 8.859, 21.369], [4.709, 9.848, 16.184], [3.81, 8.862, 22.961], [2.493, 5.407, 14.881], [5.278, 5.363, 21.563], [4.964, 7.112, 23.382], [6.628, 3.641, 19.723], [2.551, 8.862, 21.378], [3.576, 8.442, 15.196], [4.171, 6.9, 16.505], [0.129, 3.559, 18.155], [1.244, 0.518, 16.202], [7.769, 7.111, 23.322], [4.36, 9.123, 18.663], [7.834, 3.904, 15.974], [1.147, 7.115, 21.862], [1.203, 5.301, 17.23], [2.519, 0.112, 23.332], [2.534, 8.559, 19.245], [1.281, 6.874, 19.628], [3.815, 5.362, 22.958], [6.644, 0.048, 19.636], [6.398, 3.614, 21.856], [4.215, 1.603, 18.54], [10.21, 7.115, 23.386], [4.966, 3.613, 23.383], [2.521, 7.115, 23.334], [1.44, 1.978, 18.423], [1.354, 3.977, 19.76], [9.058, 8.862, 22.953], [2.555, 5.366, 21.377], [0.028, 1.865, 21.564], [5.274, 8.865, 21.566], [9.253, 5.268, 17.627], [9.06, 1.864, 22.954], [5.522, 0.186, 17.918], [0.332, 0.259, 17.981], [4.961, 0.114, 23.385], [5.356, 3.548, 17.998], [7.768, 0.115, 23.318], [10.208, 0.113, 23.382], [10.399, 7.162, 17.743], [6.823, 8.546, 17.687], [7.771, 3.616, 23.331], [6.654, 7.153, 19.803], [6.391, 0.114, 21.853], [7.802, 1.871, 21.37], [8.102, 8.948, 19.31], [0.03, 5.365, 21.569], [10.212, 3.612, 23.384], [1.427, -0.265, 19.641], [1.145, 0.114, 21.86], [9.06, 5.361, 22.956], [1.477, 8.499, 17.531], [9.539, 1.891, 17.702], [6.394, 7.114, 21.852], [3.719, 6.73, 19.316], [5.277, 7.208, 18.192], [4.67, 7.142, 14.166], [4.962, 4.112, 16.111], [2.553, 1.86, 21.378], [7.9, 5.374, 19.264], [5.275, 1.865, 21.565], [8.09, 1.885, 19.216], [9.148, 3.64, 19.535], [9.145, 7.18, 19.3], [7.362, 5.833, 14.452], [4.234, 5.471, 15.121], [2.552, 5.395, 19.572], [4.501, 9.935, 13.787], [8.638, 5.458, 15.692], [6.418, 7.163, 13.81], [7.957, 8.814, 16.272], [9.39, 9.128, 17.509], [6.625, 1.973, 17.791], [6.0, -0.118, 14.937], [8.067, 2.729, 13.448], [5.011, 4.657, 13.663], [6.914, 8.707, 14.606], [7.253, -0.01, 16.235], [5.027, 5.156, 11.964], [8.888, 7.224, 16.149], [6.316, 5.443, 17.965], [3.675, 4.007, 19.07], [10.279, 5.207, 15.005], [2.831, 2.403, 19.388]]}, "run_times": ["melt and quench of 2 cells with the learned potential PET-MAD, 64 runs (165 atoms): 2,256 to 6,742 s each on 4 vCPUs (AMD EPYC, Intel Xeon).", "r²SCAN relaxation, 128 runs (165 atoms): 96 to 715 s each on 16 vCPUs (AMD EPYC, Intel Xeon).", "HSE06 single point, 4 runs (165 atoms): 383 to 537 s each on 16 vCPUs (AMD EPYC)."]}